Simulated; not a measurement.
{"guest": "S", "face": "PtSi(011)", "about": "S in place of Si, from the face inwards. That bears on whether it gathers at the face of a growing film of PtSi, or is buried in it. The face was cut from the crystal with a = 5.66, b = 3.63, c = 5.97 Å, with Si outermost.", "method": "Plane-wave PAW DFT in VASP 6.6.1, with its usual datasets at 450 eV. rev-vdW-DF2 made the structures, from the proposals of the learned potential PET-MAD. RPBE, BEEF-vdW and r²SCAN+rVV10 are single points on those, with all lengths scaled to each one's own lattice. The face is an ideal one, in a small cell with no other defect, and energies are electronic unless they say otherwise. The slab is Pt32Si32, 11.3 Å thick with its lowest 20 atoms held, in a cell of 0.79 nm² by 24.9 Å. Its k-mesh is 3×3 for structures and 4×4 shifted for energies, which are extrapolated from a Gaussian smearing of 0.2 eV, and have a dipole correction. The slab's runs have no spin, and each state was tested for a magnet from one start in rev-vdW-DF2. As the clean slab relaxed, an atom moved by 0.34 Å from the ideal cut. Against rev-vdW-DF2's, lengths are +0.7% in RPBE, +0.5% in BEEF-vdW, -0.5% in r²SCAN+rVV10. The guest is counted from H2S less H2, in the gas, and the atom that it replaces from solid Si, which needn't be in equilibrium with this compound.", "search": "One Si atom was replaced in each of 4 of its planes. At each site, PET-MAD relaxed 32 starts up to 1.5 Å off the site, and DFT the lowest one or two that stayed within 2.4 Å of it and left the other atoms on theirs. Any structure in which whole planes of the film had slid was set aside, even if lower, since these values are for the unfaulted film. The guest may be lower between the atoms, on top of the face, or where a neighbour has filled the site, none of which is sought here, and nor is any barrier.", "known_errors": ["Our check against measurements, mostly quoted ones, had only lone atoms in pure metals, with no halogen and only two on a lattice site. It added the interstitials' zero-point energies. For the deepest H's energy against the enthalpy of solution in the bulk, in 14 cases (H), rev-vdW-DF2 was off by a mean 0.11 eV (24% of their mean size), and by 21% in the changes between them, which met our mark. The first figure is 42% in RPBE, 52% in BEEF-vdW and 23% in r²SCAN+rVV10. For the face's state against the deepest, beside the enthalpy of segregation, in 15 cases (C, S, Si and H), rev-vdW-DF2 was off by a mean 0.29 eV (23% of their mean size), and by 56% in the changes between them, which missed our mark. The first figure is 25% in RPBE, 25% in BEEF-vdW and 30% in r²SCAN+rVV10. Those on a lattice site were off by 0.70 eV (50%) and 0.75 eV (79%), against measurements that we had marked beforehand as weak.", "In random samples, the differences between a case's states and tops moved by a mean 0.01 eV (1% of their mean size) and at most 0.10 eV, in 174 cases, with two more k-points each way in rev-vdW-DF2. Lone atoms' formation energies then moved by a mean 0.01 eV (1% of their mean size) and at most 0.14 eV, in 171 cases. The Bader charges' grid wasn't tested.", "Our DFT code, a second code with its own datasets, differed on the energies between states and tops by a mean 0.02 eV (1% of their mean size) and at most 0.14 eV, in 122 cases, and in r²SCAN+rVV10 by a mean 0.02 eV (1% of their mean size) and at most 0.15 eV, in 122 cases. It didn't repeat the formation energies.", "On lattice sites, a larger slab moved those differences in rev-vdW-DF2 by a mean 0.11 eV (13% of their mean size) and at most 0.53 eV, in 18 cases, and the formation energies by a mean 0.09 eV (5% of their mean size) and at most 0.59 eV, in 20 cases.", "Between the atoms, a larger slab moved those differences in rev-vdW-DF2 by a mean 0.08 eV (4% of their mean size) and at most 0.37 eV, in 9 cases, and the formation energies by a mean 0.05 eV (4% of their mean size) and at most 0.20 eV, in 9 cases.", "With three times the starts, on the same potential, 1 of 119 states and 1 of 15 tops were new or over 0.05 eV lower."], "sites": [{"site_under_the_outermost_atoms_Å": 0.0, "the_guest_lies": "in the site", "formation_energy_eV": {"rev-vdW-DF2": 0.09, "RPBE": 0.57, "BEEF-vdW": 0.18, "r²SCAN+rVV10": 0.2, "range": "0.48 eV, 185% of their mean size", "signs": "agree"}, "energy_over_that_at_5.1_Å_eV": {"rev-vdW-DF2": -1.67, "RPBE": -1.72, "BEEF-vdW": -1.67, "r²SCAN+rVV10": -1.84, "range": "0.17 eV, 10% of their mean size", "signs": "agree"}, "in_rev-vdW-DF2": {"move_off_the_site_Å": 0.21, "height_over_the_clean_face's_outermost_atoms_Å": 0.12, "nearest_neighbours_Å": {"Pt": [2.42, 2.58, 2.65, 2.73], "Si": [2.89]}, "bader_charge_e": -0.33, "largest_move_of_a_film_atom_Å": 0.08, "it_and_its_neighbours_Å": "S 0.00 0.00 0.12; Pt -0.10 -2.17 -0.95; Pt 2.18 -0.38 -1.20; Pt -2.30 -0.29 -1.17; Pt -1.02 2.29 -0.96; Si 1.21 1.75 -1.83"}}, {"site_under_the_outermost_atoms_Å": 1.9, "the_guest_lies": "in the site", "formation_energy_eV": {"rev-vdW-DF2": 1.49, "RPBE": 2.03, "BEEF-vdW": 1.58, "r²SCAN+rVV10": 1.75, "range": "0.54 eV, 32% of their mean size", "signs": "agree"}, "energy_over_that_at_5.1_Å_eV": {"rev-vdW-DF2": -0.27, "RPBE": -0.27, "BEEF-vdW": -0.28, "r²SCAN+rVV10": -0.29, "range": "0.02 eV, 7% of their mean size", "signs": "agree"}, "in_rev-vdW-DF2": {"move_off_the_site_Å": 0.29, "height_over_the_clean_face's_outermost_atoms_Å": -1.63, "nearest_neighbours_Å": {"Pt": [2.4, 2.42, 2.5, 2.51, 2.91], "Si": [2.82]}, "bader_charge_e": -0.3, "largest_move_of_a_film_atom_Å": 0.24, "it_and_its_neighbours_Å": "S 0.00 0.00 -1.63; Pt 0.03 2.32 -0.99; Pt 2.25 0.49 -0.86; Pt -2.37 0.42 -0.96; Pt 0.88 -2.28 -1.08; Si -1.42 -1.73 0.09; Pt 0.82 1.46 -4.00"}}, {"site_under_the_outermost_atoms_Å": 3.1, "the_guest_lies": "in the site", "formation_energy_eV": {"rev-vdW-DF2": 2.0, "RPBE": 2.58, "BEEF-vdW": 2.14, "r²SCAN+rVV10": 2.37, "range": "0.58 eV, 26% of their mean size", "signs": "agree"}, "energy_over_that_at_5.1_Å_eV": {"rev-vdW-DF2": 0.25, "RPBE": 0.28, "BEEF-vdW": 0.28, "r²SCAN+rVV10": 0.33, "range": "0.08 eV, 28% of their mean size", "signs": "agree"}, "in_rev-vdW-DF2": {"move_off_the_site_Å": 0.06, "height_over_the_clean_face's_outermost_atoms_Å": -3.06, "nearest_neighbours_Å": {"Pt": [2.48, 2.58, 2.59, 2.6, 2.63, 2.66], "Si": [2.96]}, "bader_charge_e": -0.22, "largest_move_of_a_film_atom_Å": 0.21, "it_and_its_neighbours_Å": "S 0.00 0.00 -3.06; Pt 2.25 0.40 -4.02; Pt -0.07 2.32 -4.19; Pt -0.99 -0.68 -0.77; Pt -2.40 0.39 -4.00; Pt 0.80 -2.26 -4.14; Pt 1.28 1.11 -1.01; Si -1.42 -1.67 -5.05"}}, {"site_under_the_outermost_atoms_Å": 5.1, "the_guest_lies": "in the site", "formation_energy_eV": {"rev-vdW-DF2": 1.76, "RPBE": 2.3, "BEEF-vdW": 1.85, "r²SCAN+rVV10": 2.04, "range": "0.54 eV, 27% of their mean size", "signs": "agree"}, "in_rev-vdW-DF2": {"move_off_the_site_Å": 0.24, "height_over_the_clean_face's_outermost_atoms_Å": -5.01, "nearest_neighbours_Å": {"Pt": [2.5, 2.55, 2.59, 2.63, 2.63, 2.76], "Si": [3.05]}, "bader_charge_e": -0.31, "largest_move_of_a_film_atom_Å": 0.37, "it_and_its_neighbours_Å": "S 0.00 0.00 -5.01; Pt -2.18 -0.30 -3.82; Pt -0.73 2.24 -4.02; Pt 0.22 -2.30 -3.84; Pt 2.45 -0.37 -4.12; Pt -1.21 -1.06 -7.08; Pt 1.05 0.87 -7.41; Si 1.49 1.76 -3.01"}}], "doubts": ["Some of these results are doubtful; see the notes after them."], "notes_on_the_results": {"doubts": ["The state at 0.0 Å isn't the lowest that was found. A structure with the guest over 2.4 Å from the site lies 0.29 eV lower, in rev-vdW-DF2 on the structures' mesh, and such structures weren't sought for themselves.", "The state at 1.9 Å isn't the lowest that was found. A structure with one of the film's atoms moved by over 1.5 Å lies 1.24 eV lower, in rev-vdW-DF2 on the structures' mesh, and such structures weren't sought for themselves."]}, "run_times": ["rev-vdW-DF2 single points on a crystal at several volumes in VASP, 2 runs (2 to 8 atoms): 395 to 790 s each on 16 vCPUs (AMD EPYC).", "RPBE single points on a crystal at several volumes in VASP, 2 runs (2 to 8 atoms): 23 to 208 s each on 16 vCPUs (AMD EPYC).", "BEEF-vdW single points on a crystal at several volumes in VASP, 2 runs (2 to 8 atoms): 395 to 862 s each on 16 vCPUs (AMD EPYC).", "r²SCAN+rVV10 single points on a crystal at several volumes in VASP, 2 runs (2 to 8 atoms): 367 to 845 s each on 16 vCPUs (AMD EPYC).", "a search with the learned potential PET-MAD, 5 runs (64 atoms): 45 to 73 s each on 16 vCPUs (AMD EPYC, Intel Xeon).", "rev-vdW-DF2 relaxation of a slab in VASP, with the learned potential PET-MAD choosing the steps, 9 runs (64 atoms): 741 to 1,322 s each on 16 vCPUs (AMD EPYC, Intel Xeon).", "rev-vdW-DF2 single point on a slab in VASP, with Bader's charges by critic2, 5 runs (64 atoms): 338 to 482 s each on 16 vCPUs (AMD EPYC).", "RPBE, BEEF-vdW and r²SCAN+rVV10 single points on a slab in VASP, 5 runs (64 atoms): 1,931 to 2,804 s each on 16 vCPUs (AMD EPYC, Intel Xeon).", "rev-vdW-DF2 test for spin in VASP, 5 runs (64 atoms): 1,245 to 11,287 s each on 16 vCPUs (AMD EPYC).", "rev-vdW-DF2 relaxation of a molecule, and its single points in four functionals, in VASP, 2 runs (2 to 3 atoms): 132 to 206 s each on 16 vCPUs (AMD EPYC)."]}